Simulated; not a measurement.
{"formula": "Ce2C3", "space_group": "I-43d", "property": "relaxed structure and formation energy", "method": {"name": "r²SCAN", "program": "dft", "known_error": "On alloys and other crystals with few anions or none in our tests, it missed measured formation enthalpies by 0.05 eV per atom and volumes by 1.5% on average."}, "notes": ["A learned potential took the relaxation's first steps, and DFT finished it. No distortion of lower symmetry was looked for, except any that an order of spins or orbitals brings, so the crystal may be unstable against one.", "The hull is built from a list of measured and predicted phases of these elements, in the same method. Most of those were relaxed by a learned potential and then loosely by DFT, which in a few left the potential's cell as it was.", "The states at the Fermi level are averaged over about 0.1 eV.", "The formation energy is relative to fcc Ce and graphite.", "Our list of phases has no other structure of this formula, so none was compared.", "r²SCAN leaves the 4f electron of trivalent Ce at the Fermi level, which can make an insulator a metal. A partly filled 4f shell has several states in r²SCAN, and a calculation can end in one that is up to 0.1 eV per atom above the lowest."], "caution": "Some of these results are doubtful; see the notes after them.", "values": {"formation_energy_eV_per_atom": -0.37, "energy_above_hull_meV_per_atom": 0, "cohesive_energy_eV_per_atom": 6.53, "band_gap_eV": 0.0, "states_at_fermi_level_per_eV_per_atom": 0.7, "unenhanced_sommerfeld_coefficient_mJ_per_K2_per_mol_of_atoms": 1.65, "density_g_per_cm3": 7.08, "volume_Å3_per_atom": 14.83, "magnetic_order": "none", "dimensions_of_bonding": 3, "is_polar": false, "nearest_neighbours_Å": {"C–C": 1.37, "Ce–C": 2.54}, "neighbours": {"Ce": "9 C (3 at 2.54, 3 at 2.70 and 3 at 2.87 Å) and 11 Ce (3 at 3.48, 2 at 3.64 and 6 at 3.82 Å)", "C": "1 C at 1.37 Å and 6 Ce (2 at 2.54, 2 at 2.70 and 2 at 2.87 Å)"}, "lowest_mixture_of_other_formulas": [{"formula": "Ce4C5", "space_group": "Pbam", "share_of_atoms": 0.6, "formation_energy_eV_per_atom": -0.322, "structure_is_by_analogy": true}, {"formula": "CeC2", "space_group": "I4/mmm", "share_of_atoms": 0.4, "formation_energy_eV_per_atom": -0.308, "structure_is_from": "the Materials Project"}], "energy_above_that_mixture_meV_per_atom": -54}, "measured": ["Measured: band gap 0 eV (Pu2C3 type, metallic, no gap).", "Measured: density 6.97 g/cm³.", "Measured: density 6.969 g/cm³ (X-ray density).", "Measured: formation enthalpy -42.2 kcal/mol (298 K)."], "structure": {"cell": {"a": 8.402}, "sites": [["Ce", "16c", 0.0486, 0.0486, 0.0486], ["C", "24d", 0.2936, 0, 0.25]], "relaxed_in": "r²SCAN", "before_relaxation": {"source": "a calculated one from the Materials Project", "space_group": "I-43d", "cell": {"a": 8.398}, "sites": [["Ce", "16c", 0.0486, 0.0486, 0.0486], ["C", "24d", 0.2934, 0, 0.25]]}}, "notes_on_the_results": {"notes": ["One compound that might be among its lowest competing phases, Ce₄C₇ (structure by analogy, space group P2_1/c, with 44 atoms in its primitive cell), went uncalculated, so the energy above the hull may be too low.", "The relaxed crystal is itself among the listed phases, one from the Materials Project, and the Materials Project or the COD lists a sample in its space group.", "No lower state came from starting with parallel or opposed spins."]}, "run_times": {"relaxation_and_ground_state": ["r²SCAN single point, 8 runs (20 atoms): from 24 s (5×5×5 k-mesh, light settings) to 2.0 min (5×5×5 k-mesh, spin-polarised, light settings) on 4 vCPUs (AMD EPYC), summing to 8.4 min.", "r²SCAN single point, 4 runs (spin-polarised, light settings): from 71 s (20 atoms, 5×5×5 k-mesh) to 2.5 min (40 atoms, 54 k-points) on 16 vCPUs (AMD EPYC), summing to 7.5 min.", "r²SCAN relaxation (20 atoms, 5×5×5 k-mesh, 5 steps): 36 s on 16 vCPUs (AMD EPYC).", "r²SCAN single point with band energies (20 atoms, 6×6×6 k-mesh, bands at 47 k-points): 29 s on 16 vCPUs (AMD EPYC).", "Together these used 2.8 vCPU-hours."]}}